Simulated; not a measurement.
{"formula": "Zn(OH)F", "space_group": "Pnma", "property": "Seebeck coefficient against doping and temperature", "of": {"carriers": "electrons"}, "method": {"name": "Boltzmann equation at a constant relaxation time, on r²SCAN's bands with spin–orbit coupling", "program": "The DFT code and BoltzTraP2 26.3.1", "known_error": "In our only tests with gaps over 1 eV in r²SCAN, on three oxides and TiCoSb, whose gaps reach 2.2 eV, it fell short of all 14 measured coefficients, typically by a third. Our checks add no k-points between the lines that a note describes, so a value can occasionally be off by several times what they show, above all where many bands cross near an edge, as in a supercell."}, "notes": ["Each mass is that of one parabolic band with as many electrons and the same conductivity or Seebeck coefficient.", "The values without an axis are for grains of all orientations side by side.", "While one sign of carrier conducts, the coefficient depends on how the relaxation time changes with energy, and not on its length. The second set of values has scattering in proportion to the density of states, which in doped crystals missed measurements by more, nearly always falling short, and sometimes had the wrong sign.", "The highest power factor is sought among the dopings of 10¹⁷ to 10²¹ per cm³ that give the coefficient the carriers' own sign, and leave the Fermi level within 0.5 eV of the gap.", "Doping only moves the Fermi level in the static crystal's bands, which is crude at 10²¹ per cm³. Phonon drag and polarons are left out, and whether the crystal can be so doped or so heated isn't calculated.", "The remaining notes are on the crystal's structure and ground state.", "A real form can lie above another if it is made at high pressure or temperature. DFT can also misrank two forms, as r²SCAN puts rutile above anatase, and hcp Co above bcc.", "The gap in r²SCAN is typically 20 to 30% too narrow, by our tests."], "caution": "The crystal's structure or ground state is in some doubt; see the notes after the results.", "structure": {"cell": {"a": 10.312, "b": 3.127, "c": 4.63}, "sites": [["Zn", "4c", 0.1286, 0.25, 0.0153], ["O", "4c", 0.4462, 0.25, 0.29], ["H", "4c", 0.4213, 0.25, 0.0884], ["F", "4c", 0.3007, 0.25, 0.7811]], "relaxed_in": "r²SCAN", "starting_structure": "a measured one from the Crystallography Open Database"}, "values": {"net_doping_per_cm3": [1e+18, 1e+19, 1e+20, 1e+21], "seebeck_coefficient_microvolt_per_K": {"300 K": [-378, -190, -57, null], "600 K": [-468, -274, -106, null], "900 K": [-521, -325, -145, null]}, "seebeck_coefficient_with_scattering_by_density_of_states_microvolt_per_K": {"300 K": [-334, -151, -36, null], "600 K": [-422, -229, -73, null], "900 K": [-474, -278, -106, null]}, "seebeck_coefficient_by_axis_microvolt_per_K": {"a": {"300 K": [null, null, -57, null], "600 K": [null, null, -106, null], "900 K": [-521, -325, -145, null]}, "b": {"300 K": [-378, -190, -57, null], "600 K": [-468, -273, -106, null], "900 K": [-521, -325, -145, null]}, "c": {"300 K": [null, -190, -57, null], "600 K": [-468, -274, -106, null], "900 K": [-522, -325, -146, null]}}, "conductivity_over_relaxation_time_1e18_per_ohm_m_s": {"300 K": [0.068, 0.68, 6.5, null], "600 K": [0.067, 0.67, 6.5, null], "900 K": [0.066, 0.65, 6.4, null]}, "conductivity_over_relaxation_time_by_axis_1e18_per_ohm_m_s": {"a": {"300 K": [null, null, 6.9, null], "600 K": [null, null, 6.8, null], "900 K": [0.069, 0.69, 6.7, null]}, "b": {"300 K": [0.071, 0.71, 6.8, null], "600 K": [0.069, 0.69, 6.7, null], "900 K": [0.068, 0.68, 6.6, null]}, "c": {"300 K": [null, 0.62, 5.9, null], "600 K": [0.061, 0.6, 5.9, null], "900 K": [0.059, 0.59, 5.8, null]}}, "fermi_level_above_the_conduction_band_bottom_eV": {"300 K": [-0.05, 0.02, 0.19, null], "600 K": [-0.15, -0.02, 0.17, null], "900 K": [-0.28, -0.09, 0.15, null]}, "conductivity_mass_in_electron_masses": {"300 K": [0.41, 0.41, 0.43, null], "600 K": [0.42, 0.42, 0.44, null], "900 K": [0.43, 0.43, 0.44, null]}, "seebeck_mass_in_electron_masses": {"300 K": [0.41, 0.41, 0.41, null], "600 K": [0.41, 0.41, 0.42, null], "900 K": [0.41, 0.41, 0.42, null]}, "highest_power_factor_over_relaxation_time_1e10_W_per_m_K2_s": {"300 K": 2.7, "600 K": 7.4, "900 K": 14}, "doping_at_that_power_factor_per_cm3": {"300 K": 2e+19, "600 K": 7e+19, "900 K": 1e+20}, "seebeck_coefficient_at_that_power_factor_microvolt_per_K": {"300 K": -135, "600 K": -132, "900 K": -133}, "gap_of_these_bands_eV": 3.4}, "ground_state": {"method": "r²SCAN", "program": "dft", "energy_above_hull_meV_per_atom": 25, "magnetic_order": "none"}, "notes_on_the_results": {"notes": ["The bands have a gap of 3.40 eV, against a gap of 3.40 eV without spin–orbit coupling.", "Within 0.3 eV of their bottom, the conduction bands have minima at Γ (one valley).", "The sums count the calculated bands' states within 1.2 eV of the band edges, with BoltzTraP2's limit on the Fermi function's argument (fd._FD_XMAX) set to 60. For the second set, our script finds the mean squared velocity at each energy in bins of 0.005 meV, on up to eight randomly shifted k-meshes.", "BoltzTraP2 interpolated the bands from 386 k-points that symmetry leaves distinct, and misses further points near the edges by about 1 meV. The crystal's lattice planes lie up to 10.3 Å apart, so each k-point near a band edge was put on a line of 12 across the zone, at right angles to those planes. As a check, the sums were repeated with lines of half as many, and with a Fourier series that is smoother from one line to the next, each time with other random shifts. That changes the given tables of Seebeck coefficients and conductivities by 5% or less, with a coefficient's size taken as at least 86 μV/K and at most 500. Any that it changes by over 5%, or doesn't give, is null, as is an axis's coefficient wherever its conductivity is. So is any mass or power factor that rests on one, or itself changes by over 10%, or whose best doping isn't settled.", "A Seebeck coefficient is also null where the Fermi level would lie over 0.5 eV beyond the gap, which wasn't calculated.", "The remaining notes are on the crystal's structure and ground state.", "The crystal lies 25 meV per atom above another structure of this formula, one built by analogy with a form of CdOHF, in space group P2_12_12_1."]}, "run_times": {"this_property": ["r²SCAN+SOC single point with band energies, 3 runs (16 atoms, 64 k-points): from 13 s (bands at 56 k-points) to 17 s (bands at 94 k-points) on 16 vCPUs (AMD EPYC), summing to 45 s.", "r²SCAN+SOC single point with band energies (16 atoms, 64 k-points, bands at 200 k-points): 25 s on 16 vCPUs (Intel Xeon).", "BoltzTraP2, band interpolation and Boltzmann transport, 3 runs (16 atoms, 8 bands): from 12 s to 14 s (both of those: 386 irreducible k-points) on 4 vCPUs (AMD EPYC), summing to 39 s.", "BoltzTraP2, band interpolation and search for valleys (16 atoms, 8 bands, 192 irreducible k-points): 4 s on 4 vCPUs (AMD EPYC).", "Together these used 22 vCPU-minutes."]}}